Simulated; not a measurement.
{"material": "amorphous Si₀.₆Ho₀.₄O₁.₈ on Si", "family": "amorphous insulators on silicon, germanium and other cubic channels", "design": {"channel": "Si", "host": "Si", "guest": "Ho", "share": 0.4, "nitrogen": 0}, "what": "one periodic stack of amorphous Si₀.₆Ho₀.₄O₁.₈ and Si(001), with two interfaces", "formula": "Ho18O97Si115", "method": "A stack is periodic, with two abrupt interfaces on Si(001), and has no native oxide, interlayer, hydrogen or fixed charge. The insulator has just enough extra anions to take the electrons of the faces' cut bonds. The insulator was melted and quenched between the faces by the learned potential PET-MAD, with every mass set to 25 u, under restraints that keep the channel whole, its back bonds free of anions, the anions apart and the film unpolarised. Then r²SCAN relaxed it for up to about eight steps at one k-point, with the channel's inner planes held, and lined up the two sides by the potentials at their atoms. The insulator's edges are medians over 6 cells of the glass alone, which PET-MAD quenched and r²SCAN relaxed. They are from PBE0 with 1/ε∞ of exact exchange, in one snapshot of PET-MAD's zero-point and 300 K vibrations. The channel's edges are HSE06's at r²SCAN's lattice, with the valence edge raised as spin–orbit coupling raises r²SCAN's. The code is our DFT code, but for the channel's lattice and spin–orbit shift and the glass's ε∞, which are VASP's.", "check_against_measurements": {"summary": "This method failed its check, against internal photoemission from one group on 12 channels and photoemission from seven groups on silicon. Between channels, a change in the insulator's conduction edge over the channel's valence edge was 0.68 eV off (root mean square), where 0.5 was allowed and predicting no change gives 0.70. A change of insulator was 0.69 eV off for electrons, against 0.64, and 0.87 for holes, against 0.92. Without silica, both were about twice as far off as predicting no change. Against internal photoemission, the conduction edges of insulators other than silica lay 0.5 eV too low on silicon, on average, and 0.5 eV too high on germanium. Barriers for holes were 0.7 eV too high on average, and Al₂O₃'s and HfO₂'s on silicon 0.9 to 2.3 eV too high. Nine of the alloy channels weren't compared, SiGe among them. The channel's gap, which the barrier for electrons subtracts, is unchecked, as are the density, the permittivity and the bonds.", "properties": {}}, "known_limit": "Where our DFT code holds a lanthanide's 4f shell in the core, it uses pslibrary's PAW files with an added f projector. That projector was set by agreement with VASP, so a repeat in VASP isn't wholly independent.", "caveats": ["The potential feels no long-range field, and it sets where the ions near the interface end up, and so the interface's dipole. Melting eight pairs again in r²SCAN moved their mean barriers by up to 0.7 eV, and the standard errors leave that out.", "A stack has a gap if r²SCAN gives it over 0.3 eV at its one k-point. The others are averaged in, and the mean is unsound if they are the majority.", "The learned potential treated Ho as Y. DFT has Ho with its 4f shell in the core, so the edges leave out any 4f levels.", "By our own rule, a cell is partly crystallised if its cations' strongest Bragg peak is over half a perfect crystal's. Glassy ones have 0.15 to 0.4 of it, and some lie between.", "The hybrid's gaps of these glasses can miss those of real films by about 2 eV either way. Silica's is 9.9 eV against a measured 8.9 (Afanas'ev and Stesmans, 2000)."], "against_photoemission": "This very pair wasn't compared. In the check's Si₀.₆Hf₀.₄O₂ on Si, the insulator's conduction edge over the channel's valence edge is 0.28 eV above one group's measured value, and the barrier for holes is 1.22 eV above one group's measured value. In the check's SiO₂ on Si, the insulator's conduction edge over the channel's valence edge is 0.11 eV below the median of 3 series of measurements (whose values span 0.2 eV), and the barrier for holes is 1.13 eV above the median of 5 series of measurements (whose values span 0.5 eV). This design may miss by another amount.", "this_stack": {"electron_barrier_ev": 1.998, "hole_barrier_ev": 4.599, "r2scan_gap_at_one_k_point_ev": 0.961}, "mean_of_all_stacks": {"electron_barrier_ev": 2.069, "hole_barrier_ev": 4.528, "percent_with_a_gap": 100.0}, "partly_crystallised": false, "strongest_bragg_peak_of_the_cations": 0.168, "mean_atom_of_the_channel_faces": {"bonds_to_insulator_anions": 2.0, "bonds_to_insulator_cations": 0.0, "bonds_along_the_face": 0.0, "share_with_under_four_bonds": 0.0}, "largest_force_left_ev_angstrom": 0.069, "quench_ps": 13.8, "structure_from_learned_potential": {"lattice_angstrom": [[10.88, 0.0, 0.0], [0.0, 10.88, 0.0], [0.0, 0.0, 31.487]], "sites_fractional": [["Si", 0.0282, 0.0244, 0.4277], ["Si", 0.2282, 0.2294, 0.4311], ["Si", 0.9718, 0.4788, 0.4326], ["Si", 0.2854, 0.7744, 0.4336], ["Si", 0.4725, 0.0053, 0.4334], ["Si", 0.7679, 0.2669, 0.4387], ["Si", 0.5238, 0.5208, 0.434], ["Si", 0.726, 0.7288, 0.4341], ["Si", 0.1211, 0.377, 0.3904], ["Si", 0.3709, 0.133, 0.3861], ["Si", 0.1328, 0.8729, 0.3895], ["Si", 0.381, 0.6255, 0.3903], ["Si", 0.6305, 0.3747, 0.3916], ["Si", 0.8759, 0.1328, 0.3899], ["Si", 0.6255, 0.8861, 0.3943], ["Si", 0.8699, 0.6254, 0.3899], ["Si", 0.0009, 0.252, 0.3453], ["Si", 0.2515, 0.9994, 0.3445], ["Si", 0.0004, 0.7499, 0.3473], ["Si", 0.2508, 0.5014, 0.3476], ["Si", 0.5035, 0.2558, 0.3463], ["Si", 0.7521, 0.0021, 0.3478], ["Si", 0.5039, 0.7561, 0.3474], ["Si", 0.7489, 0.4996, 0.3458], ["Si", 0.125, 0.125, 0.3023], ["Si", 0.375, 0.375, 0.3023], ["Si", 0.125, 0.625, 0.3023], ["Si", 0.375, 0.875, 0.3023], ["Si", 0.625, 0.125, 0.3023], ["Si", 0.875, 0.375, 0.3023], ["Si", 0.625, 0.625, 0.3023], ["Si", 0.875, 0.875, 0.3023], ["Si", 0.0, 0.0, 0.2591], ["Si", 0.25, 0.25, 0.2591], ["Si", 0.0, 0.5, 0.2591], ["Si", 0.25, 0.75, 0.2591], ["Si", 0.5, 0.0, 0.2591], ["Si", 0.75, 0.25, 0.2591], ["Si", 0.5, 0.5, 0.2591], ["Si", 0.75, 0.75, 0.2591], ["Si", 0.125, 0.375, 0.216], ["Si", 0.375, 0.125, 0.216], ["Si", 0.125, 0.875, 0.216], ["Si", 0.375, 0.625, 0.216], ["Si", 0.625, 0.375, 0.216], ["Si", 0.875, 0.125, 0.216], ["Si", 0.625, 0.875, 0.216], ["Si", 0.875, 0.625, 0.216], ["Si", 0.0, 0.25, 0.1728], ["Si", 0.25, 0.0, 0.1728], ["Si", 0.0, 0.75, 0.1728], ["Si", 0.25, 0.5, 0.1728], ["Si", 0.5, 0.25, 0.1728], ["Si", 0.75, 0.0, 0.1728], ["Si", 0.5, 0.75, 0.1728], ["Si", 0.75, 0.5, 0.1728], ["Si", 0.125, 0.125, 0.1296], ["Si", 0.375, 0.375, 0.1296], ["Si", 0.125, 0.625, 0.1296], ["Si", 0.375, 0.875, 0.1296], ["Si", 0.625, 0.125, 0.1296], ["Si", 0.875, 0.375, 0.1296], ["Si", 0.625, 0.625, 0.1296], ["Si", 0.875, 0.875, 0.1296], ["Si", 0.0034, 0.001, 0.0834], ["Si", 0.2539, 0.2454, 0.0864], ["Si", 0.9917, 0.5011, 0.0874], ["Si", 0.2426, 0.7593, 0.088], ["Si", 0.4996, 0.0006, 0.0892], ["Si", 0.7493, 0.2562, 0.0836], ["Si", 0.5003, 0.4972, 0.0862], ["Si", 0.7513, 0.7496, 0.0877], ["Si", 0.1255, 0.3775, 0.0489], ["Si", 0.3774, 0.1123, 0.0432], ["Si", 0.1299, 0.8763, 0.0376], ["Si", 0.372, 0.633, 0.0503], ["Si", 0.62, 0.3808, 0.0371], ["Si", 0.8814, 0.133, 0.0409], ["Si", 0.6265, 0.8788, 0.0482], ["Si", 0.8603, 0.6197, 0.0422], ["Si", 0.0012, 0.2757, 0.0003], ["Si", 0.2948, 0.9649, 0.9935], ["Si", 0.0128, 0.7191, 0.004], ["Si", 0.2303, 0.5273, 0.0102], ["Si", 0.5214, 0.2161, 0.0011], ["Si", 0.7344, 0.0145, 0.005], ["Si", 0.4962, 0.755, 0.0085], ["Si", 0.6995, 0.5473, 0.9928], ["O", 0.2731, 0.2348, 0.7316], ["O", 0.4049, 0.3395, 0.5468], ["O", 0.4914, 0.1004, 0.8673], ["O", 0.8809, 0.9652, 0.613], ["O", 0.7415, 0.8084, 0.7617], ["O", 0.0261, 0.0959, 0.5632], ["Ho", 0.0012, 0.7735, 0.7555], ["Ho", 0.4157, 0.5491, 0.6716], ["Si", 0.5012, 0.9822, 0.8355], ["O", 0.2027, 0.6882, 0.9112], ["O", 0.7587, 0.2642, 0.8309], ["O", 0.1932, 0.0368, 0.7029], ["O", 0.9843, 0.7967, 0.5314], ["Si", 0.3349, 0.7736, 0.5292], ["O", 0.7592, 0.4969, 0.8551], ["O", 0.9463, 0.8025, 0.8173], ["O", 0.2364, 0.4792, 0.5138], ["Ho", 0.2709, 0.2909, 0.9458], ["O", 0.6347, 0.1172, 0.985], ["Ho", 0.2942, 0.1703, 0.658], ["O", 0.3902, 0.7042, 0.7172], ["O", 0.4158, 0.3246, 0.6368], ["Ho", 0.402, 0.3002, 0.8523], ["O", 0.6463, 0.1174, 0.6341], ["O", 0.2588, 0.0438, 0.9525], ["Si", 0.5167, 0.6995, 0.8472], ["O", 0.6278, 0.5152, 0.6813], ["O", 0.1953, 0.8145, 0.78], ["Si", 0.4236, 0.0455, 0.5285], ["O", 0.1786, 0.2388, 0.6023], ["O", 0.4357, 0.6756, 0.5457], ["O", 0.4396, 0.0174, 0.6657], ["O", 0.7247, 0.7464, 0.6846], ["O", 0.9317, 0.7444, 0.9609], ["O", 0.8992, 0.9063, 0.7102], ["O", 0.5522, 0.6539, 0.8005], ["Ho", 0.022, 0.9747, 0.6597], ["O", 0.6002, 0.0143, 0.7996], ["Ho", 0.97, 0.3013, 0.5977], ["O", 0.9816, 0.4488, 0.904], ["O", 0.2871, 0.0965, 0.5436], ["O", 0.6626, 0.9782, 0.7042], ["Si", 0.2269, 0.9295, 0.8109], ["O", 0.0313, 0.5388, 0.4757], ["Si", 0.7562, 0.8634, 0.7139], ["O", 0.5368, 0.0941, 0.5594], ["Si", 0.5177, 0.6611, 0.5886], ["O", 0.2981, 0.2802, 0.4736], ["O", 0.8315, 0.4128, 0.6307], ["O", 0.7032, 0.4243, 0.7752], ["Si", 0.3503, 0.3923, 0.5018], ["O", 0.237, 0.6294, 0.6465], ["O", 0.465, 0.0726, 0.4805], ["O", 0.3816, 0.8872, 0.4388], ["O", 0.7944, 0.7802, 0.4773], ["O", 0.6638, 0.6659, 0.587], ["Si", 0.8923, 0.8687, 0.4998], ["O", 0.6097, 0.3094, 0.5899], ["O", 0.872, 0.3759, 0.4476], ["Ho", 0.294, 0.6271, 0.7749], ["Ho", 0.6827, 0.3295, 0.6666], ["O", 0.8196, 0.7958, 0.8915], ["Ho", 0.0402, 0.7552, 0.8758], ["O", 0.4021, 0.856, 0.9849], ["O", 0.8404, 0.069, 0.7971], ["O", 0.4683, 0.2421, 0.9538], ["Ho", 0.7684, 0.8906, 0.8281], ["O", 0.129, 0.124, 0.4469], ["O", 0.7942, 0.1633, 0.5734], ["Si", 0.1048, 0.6868, 0.6533], ["Si", 0.9997, 0.5306, 0.7183], ["O", 0.4605, 0.7309, 0.6298], ["Si", 0.3533, 0.3343, 0.7617], ["Ho", 0.0911, 0.3808, 0.8482], ["Si", 0.8834, 0.0372, 0.5697], ["O", 0.9966, 0.5923, 0.6687], ["O", 0.5759, 0.6222, 0.8869], ["O", 0.0332, 0.1764, 0.7442], ["Ho", 0.1117, 0.0749, 0.9012], ["O", 0.308, 0.4597, 0.9747], ["O", 0.5624, 0.1933, 0.7052], ["Si", 0.2576, 0.5982, 0.8769], ["O", 0.0792, 0.2226, 0.9604], ["Ho", 0.3338, 0.8355, 0.671], ["Si", 0.4697, 0.37, 0.5912], ["Si", 0.9538, 0.2476, 0.7079], ["Si", 0.8692, 0.8593, 0.9339], ["Si", 0.645, 0.1637, 0.5842], ["O", 0.7748, 0.0601, 0.8747], ["O", 0.7744, 0.9383, 0.9626], ["O", 0.4575, 0.4649, 0.4768], ["O", 0.3687, 0.6689, 0.8482], ["Si", 0.8538, 0.1451, 0.8411], ["O", 0.7067, 0.205, 0.4776], ["O", 0.1512, 0.5906, 0.8389], ["O", 0.989, 0.1862, 0.6622], ["O", 0.6234, 0.6267, 0.4499], ["O", 0.0224, 0.3663, 0.5379], ["O", 0.8237, 0.967, 0.5302], ["Si", 0.1713, 0.1236, 0.7437], ["O", 0.975, 0.9455, 0.4676], ["O", 0.4121, 0.8992, 0.5335], ["Ho", 0.6674, 0.1831, 0.7684], ["O", 0.3733, 0.9356, 0.8165], ["O", 0.1189, 0.6175, 0.9943], ["Si", 0.7963, 0.4074, 0.8148], ["O", 0.9114, 0.3913, 0.984], ["O", 0.1164, 0.5919, 0.7418], ["O", 0.035, 0.754, 0.6126], ["O", 0.4827, 0.515, 0.601], ["O", 0.9875, 0.1874, 0.8572], ["O", 0.2168, 0.7865, 0.5609], ["O", 0.269, 0.3796, 0.8016], ["O", 0.8074, 0.2452, 0.7158], ["O", 0.8814, 0.597, 0.7387], ["Si", 0.175, 0.1063, 0.578], ["O", 0.9926, 0.9314, 0.9212], ["O", 0.1235, 0.8038, 0.6851], ["Ho", 0.6743, 0.6107, 0.7458], ["O", 0.2337, 0.2297, 0.8809], ["O", 0.1949, 0.0629, 0.7889], ["Si", 0.0879, 0.4852, 0.5198], ["O", 0.0078, 0.3868, 0.7097], ["O", 0.1584, 0.9224, 0.8559], ["O", 0.5556, 0.8464, 0.8556], ["O", 0.5938, 0.6547, 0.9846], ["O", 0.4689, 0.268, 0.7852], ["O", 0.5714, 0.3733, 0.8883], ["Si", 0.8748, 0.4003, 0.9335], ["Ho", 0.7809, 0.612, 0.6377], ["O", 0.2002, 0.0124, 0.618], ["O", 0.07, 0.5872, 0.5575], ["O", 0.8012, 0.2795, 0.922], ["Ho", 0.6415, 0.1763, 0.9113], ["O", 0.2731, 0.7359, 0.4842], ["O", 0.295, 0.4563, 0.887], ["Si", 0.6537, 0.4965, 0.8911], ["Si", 0.5747, 0.0689, 0.6772], ["Si", 0.0786, 0.7329, 0.5631], ["O", 0.3804, 0.4552, 0.7335], ["O", 0.9393, 0.4133, 0.806], ["O", 0.7404, 0.5048, 0.9393]]}, "structure_after_r2scan": {"lattice_angstrom": [[10.88, 0.0, 0.0], [0.0, 10.88, 0.0], [0.0, 0.0, 31.487]], "sites_fractional": [["Si", 0.0276, 0.022, 0.4263], ["Si", 0.2272, 0.2269, 0.429], ["Si", 0.9686, 0.4725, 0.4314], ["Si", 0.285, 0.7718, 0.4313], ["Si", 0.4719, 0.0016, 0.432], ["Si", 0.7662, 0.2601, 0.4368], ["Si", 0.5222, 0.5199, 0.4324], ["Si", 0.7265, 0.7251, 0.4326], ["Si", 0.1201, 0.3757, 0.3897], ["Si", 0.3719, 0.1314, 0.3853], ["Si", 0.1307, 0.8697, 0.389], ["Si", 0.3806, 0.6241, 0.389], ["Si", 0.6288, 0.372, 0.3918], ["Si", 0.8764, 0.1299, 0.3892], ["Si", 0.627, 0.8848, 0.3943], ["Si", 0.8696, 0.622, 0.3893], ["Si", 0.0001, 0.2503, 0.3448], ["Si", 0.2504, 0.9977, 0.3443], ["Si", 0.9989, 0.7479, 0.3466], ["Si", 0.2499, 0.5, 0.3468], ["Si", 0.5032, 0.2555, 0.3456], ["Si", 0.7523, 0.001, 0.3471], ["Si", 0.5044, 0.756, 0.3469], ["Si", 0.7468, 0.4969, 0.3454], ["Si", 0.125, 0.125, 0.3023], ["Si", 0.375, 0.375, 0.3023], ["Si", 0.125, 0.625, 0.3023], ["Si", 0.375, 0.875, 0.3023], ["Si", 0.625, 0.125, 0.3023], ["Si", 0.875, 0.375, 0.3023], ["Si", 0.625, 0.625, 0.3023], ["Si", 0.875, 0.875, 0.3023], ["Si", 0.0, 0.0, 0.2591], ["Si", 0.25, 0.25, 0.2591], ["Si", 0.0, 0.5, 0.2591], ["Si", 0.25, 0.75, 0.2591], ["Si", 0.5, 0.0, 0.2591], ["Si", 0.75, 0.25, 0.2591], ["Si", 0.5, 0.5, 0.2591], ["Si", 0.75, 0.75, 0.2591], ["Si", 0.125, 0.375, 0.216], ["Si", 0.375, 0.125, 0.216], ["Si", 0.125, 0.875, 0.216], ["Si", 0.375, 0.625, 0.216], ["Si", 0.625, 0.375, 0.216], ["Si", 0.875, 0.125, 0.216], ["Si", 0.625, 0.875, 0.216], ["Si", 0.875, 0.625, 0.216], ["Si", 0.0, 0.25, 0.1728], ["Si", 0.25, 0.0, 0.1728], ["Si", 0.0, 0.75, 0.1728], ["Si", 0.25, 0.5, 0.1728], ["Si", 0.5, 0.25, 0.1728], ["Si", 0.75, 0.0, 0.1728], ["Si", 0.5, 0.75, 0.1728], ["Si", 0.75, 0.5, 0.1728], ["Si", 0.125, 0.125, 0.1296], ["Si", 0.375, 0.375, 0.1296], ["Si", 0.125, 0.625, 0.1296], ["Si", 0.375, 0.875, 0.1296], ["Si", 0.625, 0.125, 0.1296], ["Si", 0.875, 0.375, 0.1296], ["Si", 0.625, 0.625, 0.1296], ["Si", 0.875, 0.875, 0.1296], ["Si", 0.0049, 0.9991, 0.0833], ["Si", 0.2536, 0.2454, 0.0858], ["Si", 0.9921, 0.4998, 0.0864], ["Si", 0.2455, 0.7545, 0.0868], ["Si", 0.5009, 0.9998, 0.0885], ["Si", 0.7498, 0.2554, 0.0837], ["Si", 0.4989, 0.4976, 0.0854], ["Si", 0.7518, 0.7491, 0.0871], ["Si", 0.1243, 0.3747, 0.0468], ["Si", 0.3783, 0.1125, 0.0419], ["Si", 0.1302, 0.8726, 0.037], ["Si", 0.3685, 0.6257, 0.0464], ["Si", 0.621, 0.3805, 0.0366], ["Si", 0.8803, 0.1298, 0.041], ["Si", 0.626, 0.8766, 0.0468], ["Si", 0.8616, 0.6207, 0.0407], ["Si", 0.9962, 0.2697, 0.9991], ["Si", 0.2948, 0.9599, 0.9934], ["Si", 0.0139, 0.7176, 0.0013], ["Si", 0.2255, 0.5206, 0.0044], ["Si", 0.5263, 0.2157, 0.9999], ["Si", 0.7354, 0.0127, 0.0038], ["Si", 0.4948, 0.7533, 0.0072], ["Si", 0.6977, 0.5489, 0.9923], ["O", 0.275, 0.2298, 0.7305], ["O", 0.404, 0.3352, 0.5449], ["O", 0.4947, 0.103, 0.8657], ["O", 0.8769, 0.9577, 0.6137], ["O", 0.7426, 0.8063, 0.761], ["O", 0.023, 0.0859, 0.564], ["Ho", 0.004, 0.7721, 0.7546], ["Ho", 0.4113, 0.5433, 0.6714], ["Si", 0.5044, 0.9889, 0.8323], ["O", 0.2046, 0.6953, 0.9071], ["O", 0.765, 0.2692, 0.8303], ["O", 0.1836, 0.0384, 0.7015], ["O", 0.9943, 0.7927, 0.5279], ["Si", 0.3359, 0.7626, 0.5271], ["O", 0.7594, 0.5037, 0.8537], ["O", 0.9513, 0.8127, 0.8151], ["O", 0.2339, 0.4753, 0.5138], ["Ho", 0.2704, 0.2584, 0.9548], ["O", 0.6389, 0.118, 0.9833], ["Ho", 0.2932, 0.1616, 0.6578], ["O", 0.388, 0.7, 0.7143], ["O", 0.4133, 0.3135, 0.6351], ["Ho", 0.3997, 0.3072, 0.8547], ["O", 0.64, 0.1134, 0.6332], ["O", 0.2558, 0.037, 0.9516], ["Si", 0.5181, 0.705, 0.8435], ["O", 0.6252, 0.508, 0.6806], ["O", 0.1988, 0.817, 0.777], ["Si", 0.4198, 0.0377, 0.5271], ["O", 0.174, 0.2287, 0.6031], ["O", 0.4408, 0.6677, 0.5432], ["O", 0.4366, 0.0113, 0.6658], ["O", 0.7257, 0.7359, 0.6846], ["O", 0.9353, 0.7492, 0.9578], ["O", 0.9014, 0.8976, 0.7085], ["O", 0.5533, 0.6527, 0.7976], ["Ho", 0.0217, 0.9702, 0.6587], ["O", 0.605, 0.0226, 0.7971], ["Ho", 0.9651, 0.291, 0.5964], ["O", 0.9798, 0.4567, 0.903], ["O", 0.2835, 0.0897, 0.5428], ["O", 0.6631, 0.9671, 0.7005], ["Si", 0.2295, 0.9311, 0.8087], ["O", 0.0284, 0.5287, 0.4752], ["Si", 0.7575, 0.8561, 0.7126], ["O", 0.5318, 0.0854, 0.5589], ["Si", 0.5158, 0.6513, 0.5874], ["O", 0.2956, 0.2784, 0.4719], ["O", 0.8273, 0.4033, 0.6296], ["O", 0.7112, 0.4248, 0.7745], ["Si", 0.348, 0.39, 0.5001], ["O", 0.2324, 0.617, 0.6458], ["O", 0.4634, 0.0672, 0.4796], ["O", 0.3795, 0.8852, 0.4377], ["O", 0.7987, 0.7731, 0.4757], ["O", 0.6619, 0.6551, 0.5872], ["Si", 0.8947, 0.8633, 0.4983], ["O", 0.607, 0.3025, 0.5881], ["O", 0.869, 0.3705, 0.4465], ["Ho", 0.2932, 0.6303, 0.7724], ["Ho", 0.6772, 0.3221, 0.6648], ["O", 0.8194, 0.8002, 0.8885], ["Ho", 0.0412, 0.7622, 0.8741], ["O", 0.4026, 0.8538, 0.9824], ["O", 0.844, 0.0752, 0.7958], ["O", 0.4736, 0.2412, 0.952], ["Ho", 0.7726, 0.8983, 0.8258], ["O", 0.1296, 0.1207, 0.4451], ["O", 0.7906, 0.1536, 0.5728], ["Si", 0.1031, 0.6823, 0.6518], ["Si", 0.9981, 0.5303, 0.7175], ["O", 0.4557, 0.7227, 0.6278], ["Si", 0.3496, 0.3309, 0.7623], ["Ho", 0.0963, 0.3885, 0.8506], ["Si", 0.8798, 0.0269, 0.57], ["O", 0.99, 0.5953, 0.6683], ["O", 0.5721, 0.6249, 0.8835], ["O", 0.0304, 0.1828, 0.7427], ["Ho", 0.1139, 0.0762, 0.8993], ["O", 0.2891, 0.4463, 0.9669], ["O", 0.5638, 0.1859, 0.7052], ["Si", 0.2619, 0.6121, 0.8713], ["O", 0.0691, 0.2097, 0.959], ["Ho", 0.3336, 0.8293, 0.6678], ["Si", 0.4665, 0.3623, 0.5898], ["Si", 0.9491, 0.248, 0.7058], ["Si", 0.8695, 0.8625, 0.9311], ["Si", 0.6409, 0.156, 0.5829], ["O", 0.7783, 0.0645, 0.8729], ["O", 0.7762, 0.9423, 0.96], ["O", 0.4538, 0.4642, 0.4751], ["O", 0.3679, 0.6907, 0.8427], ["Si", 0.8593, 0.1499, 0.8402], ["O", 0.7081, 0.1952, 0.476], ["O", 0.1522, 0.6009, 0.8343], ["O", 0.9816, 0.1807, 0.6609], ["O", 0.6222, 0.6251, 0.4487], ["O", 0.0247, 0.3534, 0.5373], ["O", 0.8231, 0.9533, 0.5309], ["Si", 0.1662, 0.1253, 0.7426], ["O", 0.9702, 0.9491, 0.4669], ["O", 0.4071, 0.8917, 0.532], ["Ho", 0.6671, 0.1955, 0.7689], ["O", 0.3762, 0.9488, 0.8114], ["O", 0.1164, 0.6146, 0.989], ["Si", 0.8027, 0.4121, 0.8149], ["O", 0.9101, 0.3874, 0.9822], ["O", 0.1173, 0.5919, 0.7393], ["O", 0.0364, 0.7487, 0.6104], ["O", 0.4779, 0.5069, 0.6008], ["O", 0.9942, 0.191, 0.8559], ["O", 0.2202, 0.7662, 0.5599], ["O", 0.2598, 0.3629, 0.8018], ["O", 0.8028, 0.2465, 0.714], ["O", 0.8826, 0.5964, 0.7396], ["Si", 0.1732, 0.0979, 0.578], ["O", 0.9914, 0.9352, 0.9165], ["O", 0.1274, 0.8017, 0.6821], ["Ho", 0.6769, 0.6074, 0.745], ["O", 0.2369, 0.24, 0.8876], ["O", 0.1852, 0.0616, 0.7875], ["Si", 0.0849, 0.4754, 0.5192], ["O", 0.0027, 0.3879, 0.7058], ["O", 0.1652, 0.9228, 0.8545], ["O", 0.5591, 0.8515, 0.8509], ["O", 0.5929, 0.6555, 0.982], ["O", 0.4705, 0.2734, 0.7854], ["O", 0.5745, 0.3752, 0.8865], ["Si", 0.8739, 0.4038, 0.9322], ["Ho", 0.7764, 0.601, 0.6376], ["O", 0.2015, 0.0029, 0.6174], ["O", 0.0596, 0.5772, 0.5565], ["O", 0.8018, 0.2844, 0.9183], ["Ho", 0.6437, 0.179, 0.9098], ["O", 0.2741, 0.7288, 0.4818], ["O", 0.31, 0.4742, 0.8768], ["Si", 0.6528, 0.5008, 0.8894], ["Si", 0.573, 0.0621, 0.677], ["Si", 0.0786, 0.7223, 0.5612], ["O", 0.3724, 0.454, 0.7341], ["O", 0.9463, 0.4193, 0.8073], ["O", 0.739, 0.5077, 0.9378]]}, "definitions": "The barrier for holes is the channel's valence edge less the insulator's, and that for electrons is the insulator's conduction edge less the channel's. By our own rule, the glass's valence edge passes over one filled level for every 20 anions, which in oxides usually puts it 0.2 to 0.7 eV under the highest, and with nitrogen can put it further. Its conduction edge passes over up to as many empty levels that are spread over fewer than ten atoms.", "run_times": ["r²SCAN and HSE06 on the channel's crystal in our DFT code (8 atoms): 26 s on 16 vCPUs (Intel Xeon).", "melt, quench and vibrations of the glass with PET-MAD, 6 runs (112 atoms): 2,403 to 2,603 s each on 4 vCPUs (AMD EPYC).", "r²SCAN relaxation of the glass in our DFT code, 6 runs (112 atoms): 119 to 552 s each on 16 vCPUs (AMD EPYC, Intel Xeon).", "levels of the glass in our DFT code, once with HSE06 and twice with dielectric-dependent PBE0, 6 runs (112 atoms): 223 to 451 s each on 16 vCPUs (AMD EPYC, Intel Xeon).", "melt and quench of the insulator on the channel with PET-MAD, 10 runs (230 atoms): 1,124 to 1,231 s each on 16 vCPUs (AMD EPYC).", "r²SCAN relaxation of the stack in our DFT code, 10 runs (230 atoms): 161 to 408 s each on 16 vCPUs (AMD EPYC, Intel Xeon)."]}